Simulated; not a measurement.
{"formula": "CoZnSb", "space_group": "F-43m", "property": "orbital make-up of the electronic states", "method": {"name": "r²SCAN, with Löwdin's projections of the states", "program": "our DFT code", "known_error": "In our tests on 61 crystals, our DFT code and VASP agreed within 0.05 eV on a centre and 1 point on a share nine times in ten, but another choice of orbitals often changes a share by 10 to 60% of itself, and typically moves a centre by 0.1 eV, or by 0.3 for an early metal's d and 0.7 for a metal's p."}, "notes": ["Our DFT code projects the states on free atoms' orbitals, made orthogonal by Löwdin's method, and our own script averages over energy, so counts and shares are approximate.", "A shell's centre is the mean energy of the middle 80% of its filled states, over all its element's atoms, and its marks are the means around their 10% and 90% points. Its count includes its share of the bonds, so a formally empty shell has one too.", "In our tests against measurement (in arXiv:1505.05245 and arXiv:2007.11150), r²SCAN put the d states of Zn and Cd 1.6 to 3.2 eV too high.", "Energies are from the Fermi level, and states are counted down to −12 eV, or −17 for Zn 3d, Sb 5s and Sb 5p. A shell may have gaps between its marks, so its centre is a mean and needn't be a level. Weight in a distant band can pull a mark far out, and the centre too.", "Densities of states are of both spins, and are converged to about 5%, except beside narrow peaks and in dips. Those at the Fermi level are averaged over about 0.1 eV, so beside a steep edge they take in its tail.", "The rest of the states lies in shells that aren't named, such as most elements' outer s, or in no orbital, as between the atoms. Most metals' empty p shells aren't projected on, so their neighbours' counts and shares take in part of that weight.", "These states are calculated without spin–orbit coupling, which would split Sb 5p.", "The remaining notes are on the crystal's structure and ground state.", "r²SCAN puts the magnetic metals Cr, Fe and Co too low in energy beside many of their compounds, so one that has been made can seem unstable, most of all where that element is among its competing phases."], "structure": {"cell": {"a": 5.845}, "sites": [["Co", "4a", 0, 0, 0], ["Zn", "4c", 0.25, 0.25, 0.25], ["Sb", "4d", 0.75, 0.75, 0.75]], "relaxed_in": "r²SCAN", "starting_structure": "a calculated one from the Open Quantum Materials Database"}, "values": {"filled_shells": {"Co 3d": {"electrons_per_atom": 8.2, "centre_eV": -1.39, "lower_mark_eV": -3.3, "upper_mark_eV": -0.4}, "Zn 3d": {"electrons_per_atom": 10.0, "centre_eV": -7.44, "lower_mark_eV": -7.6, "upper_mark_eV": -7.1}, "Sb 5s": {"electrons_per_atom": 1.7, "centre_eV": -10.06, "lower_mark_eV": -11.5, "upper_mark_eV": -5.4}, "Sb 5p": {"electrons_per_atom": 3.8, "centre_eV": -3.91, "lower_mark_eV": -6.9, "upper_mark_eV": -1.5}}, "states_at_the_fermi_level_per_eV_per_atom": 0.68, "mean_states_per_eV_per_atom_in_ranges_from_the_fermi_level": {"−1.5 to 0 eV": 1.43, "−0.3 to 0 eV": 0.82, "0 to 0.3 eV": 0.6, "0 to 1.5 eV": 0.38}, "shares_at_the_fermi_level_percent": {"Co 3d": 61, "Sb 5p": 22, "Sb 5s": 2, "Zn 3d": 1, "the rest": 14}, "states_at_the_fermi_level_per_eV_per_atom_of_its_element": {"Co 3d": 1.25, "Zn 3d": 0.02, "Sb 5s": 0.042, "Sb 5p": 0.46}}, "ground_state": {"method": "r²SCAN", "program": "our DFT code", "energy_above_hull_meV_per_atom": 113, "magnetic_order": "none"}, "repeats": [{"of": "the analysis of the shells", "report": ["Our own script projected VASP's r²SCAN states of our DFT code's structure on free atoms' orbitals, made orthogonal by Löwdin's method, so counts and shares are approximate.", "Filled states per atom, of the shells that this analysis covers, with their centre, and in brackets their mean energies around the 10% and the 90% mark: Co 3d, 8.2 electrons at −1.39 eV (−3.28 to −0.44); Zn 3d, 10.0 electrons at −7.45 eV (−7.63 to −7.09); Sb 5s, 1.7 electrons at −10.06 eV (−11.50 to −5.33); Sb 5p, 3.8 electrons at −3.91 eV (−6.86 to −1.48).", "Energies are from the Fermi level, and states are counted down to −12 eV, or −17 for Zn 3d, Sb 5s and Sb 5p. A shell may have gaps between its marks, and a little weight in a distant band can pull either one far out."]}, {"of": "the analysis of the Fermi level", "report": ["Our own script projected VASP's r²SCAN states of our DFT code's structure on free atoms' orbitals, made orthogonal by Löwdin's method, so counts and shares are approximate.", "States at the Fermi level, per eV and per atom of each element: Co 3d 1.252, Zn 3d 0.019, Sb 5s 0.042 and Sb 5p 0.456. So the states there are 61% Co 3d, 1% Zn 3d, 2% Sb 5s, 22% Sb 5p and 14% in other orbitals.", "All the states, of both spins, per eV and atom: 0.687 at the Fermi level. Below it they average 0.817 over 0.3 eV and 1.434 over 1.5 eV, and above it 0.604 and 0.376.", "Within 1.5 eV of the Fermi level, and averaged over about 0.1 eV, that density is highest (4.25) at −1.10 eV, and stays above half of that from −1.23 to −0.98 eV. It is lowest (0.15) at the upper end of that range."]}], "notes_on_the_results": {"notes": ["Within 1.5 eV of the Fermi level the density of states, per eV and atom and averaged over about 0.1 eV, is highest (4.23) at −1.10 eV. It stays above half of that from −1.28 to −0.98 eV. Within 1.5 eV of the Fermi level it is lowest (0.15) at the upper end of that range."]}, "run_times": {"this_property": ["Our DFT code, r²SCAN single point with density of states (3 atoms, 11×11×11 k-mesh, 19×19×19 k-mesh for the density of states): 16 s on 4 vCPUs (AMD EPYC)."]}}